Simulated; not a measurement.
{"material": "amorphous Ti₀.₈Y₀.₂O₁.₉ on monolayer WSe₂", "family": "amorphous insulators on monolayer channels", "design": {"channel": "WSe2", "host": "Ti", "guest": "Y", "share": 0.2, "nitrogen": 0}, "what": "one cell of amorphous Ti₀.₈Y₀.₂O₁.₉", "formula": "Ti32Y8O76", "method": "Quenched from the melt with the learned potential PET-MAD, which also gave the vibrations, and relaxed with its cell in r²SCAN (our DFT code). The gap with vibrations is from one snapshot, so its difference from the gap at rest is noisy. A gap is at Γ. It passes over one filled level for every 20 anions, and up to as many empty ones that are spread over fewer than ten atoms. The number of empty levels that are passed over is 2 in r²SCAN, 1 in HSE06, and in dielectric-dependent PBE0 1 at rest and 1 in the snapshot. So those four gaps may not all end on the same level. With 1 empty level passed over in each, and the same filled ones, the gaps would be 3.32, 4.53, 5.02 and 4.85 eV. Our DFT code is version 0.2.0, and VASP is version 6.6.1, in our patched build r10. PET-MAD gives forces in two ways, as the gradient of its energy and by a quicker direct prediction, which needn't agree with it. This cell was quenched with the gradient, and the glasses in the method's own check against measurements with the direct forces. The optical permittivity is from r²SCAN in VASP.", "check_against_measurements": {"summary": "This method failed its check, against 20 barriers for holes by photoemission on MoS₂ and WS₂ of one or more layers. A change of insulator was 1.31 eV off (root mean square), where 0.5 was allowed and predicting no change gives 1.28. The values were 1.0 eV off, and the worst, one each of TiO₂ and ZnO, 2.5 eV. Three changes of channel on silica were 0.95 eV off, against 0.57. Six conduction edges by internal photoemission were from 0.4 eV too low to 1.4 eV too high. These figures are from before hydrogen was tethered to the anions in the melt. The channel's gap, which the barrier for electrons subtracts, is unchecked, as are the density, the permittivity and the bonds.", "properties": {}}, "caveats": ["By our own rule, a cell is partly crystallised if its cations' strongest Bragg peak is over half a perfect crystal's. Glassy ones have 0.15 to 0.4 of it, and some lie between.", "The hybrid's gaps of these glasses can miss those of real films by about 2 eV either way. Silica's is 9.9 eV against a measured 8.9 (Afanas'ev and Stesmans, 2000)."], "quench_ps": 14.7, "partly_crystallised": false, "density_g_cm3": 3.722, "optical_permittivity_zz": 4.525, "gap_ev": {"r2scan": 3.331, "hse06": 4.531, "dielectric_dependent_pbe0": 5.016, "dielectric_dependent_pbe0_with_vibrations": 4.855}, "cations": {"Ti": {"anions_around": 5.188, "median_bond_angstrom": 1.904}, "Y": {"anions_around": 6.75, "median_bond_angstrom": 2.323}}, "largest_force_left_ev_angstrom": 0.043, "structure_from_learned_potential": {"lattice_angstrom": [[11.566, 0.0, 0.0], [0.0, 11.566, 0.0], [0.0, 0.0, 11.566]], "sites_fractional": [["O", 0.1874, 0.1334, 0.4744], ["O", 0.1402, 0.9325, 0.8567], ["O", 0.825, 0.0696, 0.019], ["O", 0.1711, 0.7918, 0.5087], ["O", 0.4272, 0.4688, 0.5853], ["O", 0.7312, 0.7257, 0.1543], ["O", 0.7247, 0.7997, 0.5821], ["Y", 0.961, 0.9274, 0.9956], ["O", 0.6362, 0.9571, 0.166], ["O", 0.7956, 0.3085, 0.0224], ["O", 0.5615, 0.465, 0.3844], ["O", 0.1964, 0.2214, 0.9051], ["O", 0.9564, 0.2821, 0.6319], ["O", 0.8049, 0.2381, 0.8043], ["Ti", 0.4836, 0.7491, 0.8794], ["O", 0.106, 0.4663, 0.3158], ["Ti", 0.805, 0.3337, 0.6158], ["Ti", 0.1102, 0.6649, 0.1095], ["O", 0.5537, 0.9033, 0.4158], ["O", 0.5244, 0.1927, 0.4233], ["O", 0.3638, 0.3526, 0.7621], ["Y", 0.1419, 0.5945, 0.4596], ["Y", 0.2006, 0.7582, 0.7297], ["Ti", 0.8059, 0.1978, 0.3854], ["Ti", 0.5976, 0.5123, 0.0436], ["O", 0.7137, 0.314, 0.3215], ["Ti", 0.7736, 0.9745, 0.2429], ["O", 0.0057, 0.6959, 0.219], ["O", 0.4917, 0.7527, 0.235], ["Ti", 0.1805, 0.157, 0.0604], ["Ti", 0.7884, 0.6756, 0.8747], ["Ti", 0.6456, 0.7791, 0.445], ["O", 0.7538, 0.5447, 0.9591], ["O", 0.1118, 0.7927, 0.0199], ["O", 0.8871, 0.8874, 0.1803], ["O", 0.7681, 0.8471, 0.3486], ["Ti", 0.042, 0.1614, 0.5478], ["O", 0.3057, 0.0496, 0.0058], ["O", 0.1152, 0.1368, 0.6976], ["O", 0.3233, 0.7981, 0.8952], ["Y", 0.8418, 0.6238, 0.5597], ["O", 0.5547, 0.6679, 0.0142], ["Ti", 0.0192, 0.533, 0.7559], ["O", 0.5407, 0.6748, 0.5131], ["O", 0.962, 0.3159, 0.2003], ["Ti", 0.5894, 0.7974, 0.1193], ["O", 0.7097, 0.4212, 0.719], ["O", 0.5155, 0.8778, 0.0009], ["O", 0.241, 0.5935, 0.6319], ["Ti", 0.0522, 0.9927, 0.7346], ["Ti", 0.7242, 0.4825, 0.3312], ["Ti", 0.8869, 0.2118, 0.1], ["Ti", 0.4193, 0.9912, 0.6743], ["O", 0.7277, 0.645, 0.3861], ["O", 0.749, 0.9581, 0.7863], ["O", 0.5877, 0.0116, 0.6264], ["O", 0.4871, 0.8621, 0.7456], ["Ti", 0.3418, 0.2266, 0.8539], ["O", 0.4434, 0.4668, 0.081], ["O", 0.4191, 0.2448, 0.9867], ["Ti", 0.4551, 0.5581, 0.4622], ["Ti", 0.182, 0.9707, 0.2415], ["O", 0.2476, 0.6584, 0.1869], ["O", 0.9452, 0.0489, 0.8289], ["O", 0.1326, 0.4082, 0.7462], ["O", 0.798, 0.446, 0.4964], ["Ti", 0.994, 0.4666, 0.2069], ["Ti", 0.7695, 0.3883, 0.8838], ["O", 0.5197, 0.2322, 0.1788], ["O", 0.8673, 0.7778, 0.9476], ["O", 0.2301, 0.2995, 0.1267], ["O", 0.0558, 0.5205, 0.0726], ["O", 0.3335, 0.638, 0.3913], ["Y", 0.2002, 0.2941, 0.3386], ["O", 0.0235, 0.1925, 0.0189], ["Ti", 0.6536, 0.8726, 0.7105], ["O", 0.8382, 0.1256, 0.2343], ["Y", 0.0211, 0.2577, 0.8197], ["O", 0.4495, 0.6186, 0.8105], ["O", 0.6571, 0.4852, 0.1832], ["Y", 0.5242, 0.4593, 0.7517], ["O", 0.0119, 0.5549, 0.595], ["O", 0.0307, 0.8396, 0.6704], ["O", 0.109, 0.0026, 0.0979], ["O", 0.6519, 0.7443, 0.8142], ["O", 0.3792, 0.3497, 0.2965], ["Ti", 0.0298, 0.8547, 0.5018], ["O", 0.9868, 0.0164, 0.5655], ["O", 0.2843, 0.8717, 0.1507], ["Ti", 0.2397, 0.8972, 0.9885], ["O", 0.4015, 0.0356, 0.5154], ["Ti", 0.3393, 0.756, 0.2696], ["O", 0.9531, 0.7314, 0.4441], ["O", 0.0898, 0.9476, 0.371], ["O", 0.0972, 0.6386, 0.8269], ["O", 0.8619, 0.54, 0.2648], ["O", 0.3982, 0.1027, 0.7738], ["Ti", 0.3905, 0.3319, 0.1262], ["Ti", 0.8457, 0.7271, 0.26], ["Ti", 0.2547, 0.9798, 0.4859], ["Ti", 0.2585, 0.439, 0.6488], ["O", 0.7421, 0.2189, 0.539], ["Ti", 0.7634, 0.0973, 0.8723], ["O", 0.304, 0.9002, 0.3548], ["O", 0.7212, 0.056, 0.3943], ["O", 0.959, 0.2146, 0.4173], ["O", 0.9235, 0.4268, 0.844], ["O", 0.2252, 0.1184, 0.2376], ["O", 0.21, 0.3957, 0.5087], ["Y", 0.5095, 0.071, 0.0477], ["Ti", 0.5767, 0.0475, 0.4725], ["O", 0.8654, 0.6272, 0.7479], ["O", 0.6179, 0.1137, 0.91], ["Ti", 0.5363, 0.3031, 0.3222], ["O", 0.2672, 0.9358, 0.645], ["O", 0.601, 0.4053, 0.9201]]}, "structure_after_r2scan": {"lattice_angstrom": [[11.613, 0.182, -0.025], [0.182, 11.471, 0.048], [-0.025, 0.048, 11.588]], "sites_fractional": [["O", 0.1831, 0.1338, 0.4734], ["O", 0.1414, 0.93, 0.8573], ["O", 0.8269, 0.0708, 0.0199], ["O", 0.17, 0.7886, 0.5092], ["O", 0.4292, 0.4672, 0.5848], ["O", 0.7334, 0.7263, 0.1528], ["O", 0.7197, 0.7991, 0.581], ["Y", 0.9639, 0.9247, 0.9981], ["O", 0.6359, 0.9575, 0.1644], ["O", 0.7994, 0.3131, 0.0259], ["O", 0.5595, 0.4694, 0.3806], ["O", 0.195, 0.2251, 0.908], ["O", 0.9546, 0.2847, 0.6347], ["O", 0.8054, 0.2398, 0.8079], ["Ti", 0.4869, 0.7511, 0.879], ["O", 0.1059, 0.4653, 0.3151], ["Ti", 0.8036, 0.3364, 0.6143], ["Ti", 0.1143, 0.66, 0.1117], ["O", 0.551, 0.9089, 0.4093], ["O", 0.5186, 0.1999, 0.4262], ["O", 0.364, 0.3527, 0.7627], ["Y", 0.1406, 0.593, 0.4588], ["Y", 0.2024, 0.7551, 0.7319], ["Ti", 0.801, 0.1966, 0.3888], ["Ti", 0.5968, 0.5111, 0.0417], ["O", 0.7107, 0.3155, 0.322], ["Ti", 0.7713, 0.9752, 0.2431], ["O", 0.0101, 0.6912, 0.222], ["O", 0.4952, 0.7493, 0.2377], ["Ti", 0.1808, 0.1562, 0.0627], ["Ti", 0.792, 0.6774, 0.8757], ["Ti", 0.6411, 0.7808, 0.4427], ["O", 0.7515, 0.5463, 0.9571], ["O", 0.1164, 0.7902, 0.023], ["O", 0.8874, 0.8854, 0.182], ["O", 0.7658, 0.847, 0.3483], ["Ti", 0.0406, 0.1636, 0.5487], ["O", 0.3041, 0.0485, 0.0076], ["O", 0.1139, 0.1345, 0.6991], ["O", 0.3256, 0.7959, 0.8954], ["Y", 0.8417, 0.6253, 0.5586], ["O", 0.5536, 0.669, 0.0157], ["Ti", 0.0206, 0.532, 0.7549], ["O", 0.5366, 0.6795, 0.5104], ["O", 0.967, 0.3128, 0.2021], ["Ti", 0.5892, 0.7966, 0.1204], ["O", 0.711, 0.4263, 0.7183], ["O", 0.5149, 0.8798, 0.0009], ["O", 0.2397, 0.5909, 0.6322], ["Ti", 0.0512, 0.9912, 0.7351], ["Ti", 0.7235, 0.4851, 0.3295], ["Ti", 0.8885, 0.2112, 0.1028], ["Ti", 0.4164, 0.9914, 0.672], ["O", 0.7262, 0.6457, 0.386], ["O", 0.7527, 0.9617, 0.7805], ["O", 0.5833, 0.0148, 0.6254], ["O", 0.4883, 0.8625, 0.7431], ["Ti", 0.3384, 0.2273, 0.8548], ["O", 0.444, 0.4678, 0.0779], ["O", 0.4186, 0.2449, 0.9852], ["Ti", 0.4542, 0.5603, 0.4632], ["Ti", 0.1819, 0.9675, 0.2429], ["O", 0.254, 0.6518, 0.1836], ["O", 0.9457, 0.0485, 0.8311], ["O", 0.1334, 0.4045, 0.7438], ["O", 0.7967, 0.4475, 0.4938], ["Ti", 0.9943, 0.4653, 0.2061], ["Ti", 0.7717, 0.3905, 0.8837], ["O", 0.5192, 0.2333, 0.1792], ["O", 0.8744, 0.7749, 0.9493], ["O", 0.2322, 0.2982, 0.1279], ["O", 0.0584, 0.5171, 0.0729], ["O", 0.3295, 0.6366, 0.392], ["Y", 0.2035, 0.2937, 0.3371], ["O", 0.0235, 0.1914, 0.0197], ["Ti", 0.6546, 0.8769, 0.7093], ["O", 0.8357, 0.1259, 0.2367], ["Y", 0.0205, 0.2556, 0.8222], ["O", 0.4574, 0.6202, 0.8083], ["O", 0.6577, 0.4868, 0.1815], ["Y", 0.5242, 0.4554, 0.7518], ["O", 0.0116, 0.553, 0.594], ["O", 0.0325, 0.8389, 0.6707], ["O", 0.111, 0.001, 0.0981], ["O", 0.6556, 0.7532, 0.8208], ["O", 0.3783, 0.3556, 0.2933], ["Ti", 0.0296, 0.855, 0.5019], ["O", 0.9874, 0.0186, 0.5657], ["O", 0.2867, 0.8683, 0.1516], ["Ti", 0.2411, 0.8951, 0.9892], ["O", 0.3969, 0.0361, 0.5128], ["Ti", 0.3413, 0.7511, 0.2677], ["O", 0.9532, 0.7322, 0.4437], ["O", 0.0895, 0.948, 0.3712], ["O", 0.0984, 0.6365, 0.8259], ["O", 0.8609, 0.5407, 0.2637], ["O", 0.3927, 0.1001, 0.775], ["Ti", 0.3902, 0.3336, 0.1246], ["Ti", 0.8475, 0.7272, 0.2596], ["Ti", 0.2529, 0.9778, 0.4853], ["Ti", 0.2591, 0.4355, 0.6477], ["O", 0.7388, 0.2208, 0.5416], ["Ti", 0.7652, 0.0974, 0.8727], ["O", 0.3021, 0.8934, 0.3562], ["O", 0.7165, 0.0566, 0.3949], ["O", 0.9519, 0.2152, 0.4208], ["O", 0.925, 0.4283, 0.8443], ["O", 0.2251, 0.1152, 0.2384], ["O", 0.2123, 0.394, 0.5071], ["Y", 0.5104, 0.0711, 0.0458], ["Ti", 0.5719, 0.0508, 0.4713], ["O", 0.8654, 0.6304, 0.7461], ["O", 0.6191, 0.1129, 0.9091], ["Ti", 0.5344, 0.3078, 0.321], ["O", 0.2673, 0.9337, 0.6428], ["O", 0.605, 0.4027, 0.9197]]}, "run_times": ["r²SCAN and HSE06 on the channel in our DFT code, 2 runs (3 to 12 atoms): 24 to 45 s each on 16 vCPUs (AMD EPYC, Intel Xeon).", "melt and quench of the film with PET-MAD, 16 runs (128 atoms): 1,199 to 2,497 s each on 4 vCPUs (AMD EPYC, Intel Xeon).", "relaxation of the sheet on the film with PET-MAD and D3, 16 runs (164 atoms): 363 to 885 s each on 4 vCPUs (AMD EPYC, Intel Xeon).", "r²SCAN+rVV10 relaxation of the stack in our DFT code, 16 runs (164 atoms): 93 to 292 s each on 16 vCPUs (AMD EPYC, Intel Xeon).", "melt, quench and vibrations of the glass with PET-MAD, on its energy's gradient, 6 runs (116 atoms): 3,520 to 4,761 s each on 4 vCPUs (AMD EPYC).", "r²SCAN relaxation of the glass in our DFT code, 6 runs (116 atoms): 169 to 1,050 s each on 16 vCPUs (AMD EPYC, Intel Xeon).", "levels of the glass in our DFT code, once with HSE06 and twice with dielectric-dependent PBE0, 6 runs (116 atoms): 367 to 795 s each on 16 vCPUs (AMD EPYC, Intel Xeon)."]}